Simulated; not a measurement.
{"formula": "LuNpON", "space_group": "Pmma", "property": "relaxed structure and formation energy", "method": {"name": "r²SCAN", "program": "dft", "known_error": "On compounds of Pa to Cm in our tests, with or without rVV10, it missed over 50 measured formation enthalpies by 0.07 to 0.08 eV per atom and 147 volumes by 2.2% on average."}, "notes": ["A learned potential took the relaxation's first steps, and DFT finished it. No distortion of lower symmetry was looked for, except any that an order of spins or orbitals brings, so the crystal may be unstable against one.", "In our tests the cohesive energies of Th to Cm missed by up to 1 eV per atom.", "A partly filled 5f shell has several states in r²SCAN, and a calculation can end in one that is up to 0.1 eV per atom above the lowest, with another gap and another ranking of the magnetic orders. In our tests, r²SCAN's volumes for metals with moments on uranium, plutonium or americium ran from 6% too small to 15% too large.", "The moments on neptunium are the spins alone, without the orbital moment, which opposes the spin and is usually as large or larger. The real moments on neptunium, and their order, may be quite different, and in many such metals they vanish.", "Neptunium has no stable isotope, so this crystal is radioactive.", "r²SCAN can give a metal moments that are too large, or that the real one lacks, and can choose the wrong order."], "caution": "Some of these results are doubtful; see the notes after them.", "values": {"formation_energy_eV_per_atom": -2.292, "cohesive_energy_eV_per_atom": 6.37, "band_gap_eV": 0.0, "states_at_fermi_level_per_eV_per_atom": 0.18, "unenhanced_sommerfeld_coefficient_mJ_per_K2_per_mol_of_atoms": 0.43, "density_g_per_cm3": 10.95, "volume_Å3_per_atom": 16.76, "magnetic_order": "antiferromagnetic", "kind_of_order_is_decided_in_this_method": false, "net_moment_μB_per_formula_unit": 0.0, "dimensions_of_bonding": 3, "is_polar": false, "nearest_neighbours_Å": {"Lu–O": 2.17, "Lu–N": 2.22, "Np–N": 2.36}, "neighbours": {"Lu": "2 O at 2.17 Å and 3 N (1 at 2.22 and 2 at 2.45 Å) [LuO₂N₃ trigonal bipyramid]", "Np": "2 N at 2.36 Å, 3 O (2 at 2.48 and 1 at 2.53 Å) and 2 Np at 3.26 Å [NpN₂O₃ trigonal bipyramid]", "O": "2 Lu at 2.17 Å (131° apart) and 3 Np (2 at 2.48 and 1 at 2.53 Å)", "N": "3 Lu (1 at 2.22 and 2 at 2.45 Å) and 2 Np at 2.36 Å"}, "shortest_distances_of_other_pairs_Å": {"Lu–Lu": 3.32, "Lu–Np": 3.39}}, "structure": {"cell": {"a": 4.897, "b": 3.945, "c": 6.94}, "sites": [["Lu", "2e", 0.25, 0, 0.1617], ["Np", "2f", 0.25, 0.5, 0.6553], ["O", "2f", 0.25, 0.5, 0.2909], ["N", "2e", 0.25, 0, 0.8423]], "relaxed_in": "r²SCAN", "before_relaxation": {"source": "a calculated one from the Open Quantum Materials Database", "space_group": "Pmma", "cell": {"a": 5.002, "b": 3.922, "c": 6.923}, "sites": [["Lu", "2e", 0.25, 0, 0.1617], ["Np", "2f", 0.25, 0.5, 0.6619], ["O", "2f", 0.25, 0.5, 0.2967], ["N", "2e", 0.25, 0, 0.8463]]}}, "notes_on_the_results": {"notes": ["The states at the Fermi level are averaged over about 0.1 eV. Its bands overlap so little, if at all, that this average may be what gives it most of them, so they and the Sommerfeld coefficient are only rough.", "Through its 2 O and 3 N, Lu shares edges with 2 Lu and 4 Np, and corners with 4 Lu (Lu–O/N–Lu 131 to 179°) and 4 Np. Through its 3 O and 2 N, Np shares edges with 4 Lu and 2 Np, and corners with 4 Lu and 4 Np (Np–N/O–Np 113 to 163°).", "The formation energy is relative to hcp Lu (ferromagnetic in r²SCAN, unlike the real metal; the moments lower that metal by about 25 meV per Lu atom), α-Np, O₂ molecules and N₂ molecules.", "No energy above the hull was calculated in this method.", "The magnetic order is undecided, since the states that were compared may fill their orbitals differently.", "Any gap is under 0.05 eV, as the valence and conduction bands touch or nearly do. They are at most 0.01 eV apart. Spin–orbit coupling, which is left out, splits the 5f bands of neptunium, and DFT can miss strong correlation in them, so the real states at the Fermi level may be quite different.", "Its bands, in r²SCAN, touch or overlap only slightly, and that functional can close a real gap.", "The f electrons can settle in several states here, and a plain start needn't reach the lowest. So after a first relaxation and search of the magnetic orders, the DFT code searched for it, on coarse settings and with no symmetry imposed. The r²SCAN structure and order were then found again, starting from that search's orbitals, which may have less symmetry than the structure that is given. A lower state may still exist, as in a larger cell. Each search of the orbitals was also tried with a negligible U, of 10⁻⁶ eV, which can change where it ends. The crystal isn't compared with competing phases, since their orbitals weren't searched in that way. The ground state wasn't run with spin–orbit coupling, since such a run can't be started from chosen orbitals here."]}, "run_times": {"relaxation_and_ground_state": ["The learned potential PET-OMat, first guess at the structure, which DFT may not use (8 atoms): 8 s on 4 vCPUs (AMD EPYC).", "r²SCAN single point, 25 runs (spin-polarised): from 18 s (8 atoms, 72 k-points) to 39 min (32 atoms, 64 k-points, light settings) on 4 vCPUs, summing to 5.2 h.", "r²SCAN single point, 18 runs (spin-polarised): from 21 s (16 atoms, 120 k-points, light settings) to 16 min (16 atoms, 320 k-points) on 16 vCPUs, summing to 48 min.", "r²SCAN single point (16 atoms, 80 k-points, spin-polarised): 13 min on 8 vCPUs (Intel Xeon).", "r²SCAN relaxation, 5 runs (spin-polarised): from 1.8 min (16 atoms, 144 k-points, 7 steps) to 13 min (32 atoms, 72 k-points, 6 steps) on 16 vCPUs (Intel Xeon), summing to 25 min.", "r²SCAN relaxation, 3 runs (spin-polarised): from 34 min (8 atoms, 630 k-points, 5 steps) to 52 min (16 atoms, 144 k-points, 7 steps) on 4 vCPUs (Intel Xeon), summing to 2.3 h.", "r²SCAN search for the lowest filling of the orbitals, 2 runs (16 atoms, 12 k-points, spin-polarised, light settings): 2.8 to 6.6 min each on 8 vCPUs (Intel Xeon).", "r²SCAN search for the lowest filling of the orbitals, 4 runs (spin-polarised, light settings): from 40 s (8 atoms, 16 k-points) to 5.6 min (16 atoms, 12 k-points) on 4 vCPUs (Intel Xeon), summing to 11 min.", "r²SCAN single point with band energies, 3 runs (16 atoms, 320 k-points, spin-polarised): from 7.5 min (bands at 15 k-points) to 15 min (bands at 168 k-points) on 16 vCPUs (Intel Xeon), summing to 32 min.", "Together these used 62 vCPU-hours."]}}